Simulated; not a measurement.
{"formula": "MgFe4(PO4)4", "space_group": "P1", "property": "electric field gradients and quadrupole couplings", "method": {"name": "r²SCAN+U (U = 2.5 eV on Fe)", "program": "dft", "known_error": "In our tests on 74 crystals, none a known magnet or with a U, 83 quadrupole couplings lay typically 10% from the measured ones, but small ones can be far off, and in four salts with nearly degenerate d orbitals Fe's Mössbauer splittings were mostly 1.6 to 3 times too large."}, "notes": ["The gradients are for atoms at rest. Vzz is the tensor's principal value of largest size. A coupling is the size of eQVzz/h, for the isotope's tabulated quadrupole moment Q (Stone, IAEA, INDC(NDS)-0833, 2021). A site's number counts its element's sites in the structure's order.", "The gradients are those of the magnetic state, whose order, uneven filling of the orbitals or slight distortion can give a site a gradient or an asymmetry that the structure's symmetry forbids. Where it makes a site's atoms differ, the largest is given. An NQR line leaves out the hyperfine field of that order, which would split it.", "The remaining notes are on the crystal's structure and ground state.", "In our tests on oxides, the gap in r²SCAN with a U missed measured ones by 0.5 eV on average, and was about as often too wide as too narrow.", "r²SCAN+U can choose the wrong magnetic order, or give one to a crystal that really has none."], "caution": "Some of these results are doubtful; see the notes after them.", "structure": {"cell": {"a": 5.056, "b": 6.955, "c": 9.693, "alpha": 87.66, "beta": 84.06, "gamma": 87.51}, "sites": [["Mg", "1a", -0.0198, 0.0016, 0.0116], ["Fe", "1a", 0.1325, 0.5196, 0.5055], ["Fe", "1a", 0.4842, 0.0347, 0.2197], ["Fe", "1a", 0.6108, 0.0107, 0.6626], ["Fe", "1a", 0.905, 0.4915, 0.0433], ["P", "1a", 0.111, 0.7652, 0.7596], ["P", "1a", 0.4665, 0.2574, 0.9267], ["P", "1a", 0.6702, 0.2876, 0.412], ["P", "1a", 0.9911, 0.7523, 0.2567], ["O", "1a", 0.0446, 0.5797, 0.6931], ["O", "1a", 0.0391, 0.7508, 0.9173], ["O", "1a", 0.0211, 0.7486, 0.414], ["O", "1a", 0.102, 0.5628, 0.1973], ["O", "1a", 0.142, 0.929, 0.1876], ["O", "1a", 0.1646, 0.2498, 0.9761], ["O", "1a", 0.4092, 0.7999, 0.7229], ["O", "1a", 0.4951, 0.4618, 0.4624], ["O", "1a", 0.5022, 0.2222, 0.7692], ["O", "1a", 0.557, 0.0971, 0.4791], ["O", "1a", 0.6768, 0.2659, 0.2554], ["O", "1a", 0.5812, 0.446, 0.9574], ["O", "1a", 0.6062, 0.0854, 0.0024], ["O", "1a", 0.7065, 0.7883, 0.2196], ["O", "1a", 0.9481, 0.3076, 0.4595], ["O", "1a", 0.9581, 0.9444, 0.7037]], "relaxed_in": "r²SCAN+U (U = 2.5 eV on Fe)", "starting_structure": "a calculated one from the Materials Project"}, "values": {"sites": {"Mg": {"Vzz_1e21_V_per_m2": 2.32, "asymmetry": 0.08, "Vzz_axis": "at 68° to its shortest bond (to O)", "isotope": "25Mg", "quadrupole_coupling_size_MHz": 11.2, "highest_NQR_line_MHz": 3.34}, "Fe1": {"Vzz_1e21_V_per_m2": -2.48, "asymmetry": 0.79}, "Fe2": {"Vzz_1e21_V_per_m2": 12.6, "asymmetry": 0.53}, "Fe3": {"Vzz_1e21_V_per_m2": -1.94, "asymmetry": 0.2}, "Fe4": {"Vzz_1e21_V_per_m2": 10.2, "asymmetry": 0.21}, "P1": {"Vzz_1e21_V_per_m2": -1.34, "asymmetry": 0.73}, "P2": {"Vzz_1e21_V_per_m2": -2.45, "asymmetry": 0.37}, "P3": {"Vzz_1e21_V_per_m2": -1.7, "asymmetry": 0.71}, "P4": {"Vzz_1e21_V_per_m2": 2.02, "asymmetry": 0.81}, "O1": {"Vzz_1e21_V_per_m2": 8.99, "asymmetry": 0.39, "isotope": "17O", "quadrupole_coupling_size_MHz": 5.56, "highest_NQR_line_MHz": 1.62}, "O2": {"Vzz_1e21_V_per_m2": 8.61, "asymmetry": 0.67, "isotope": "17O", "quadrupole_coupling_size_MHz": 5.33, "highest_NQR_line_MHz": 1.49}, "O3": {"Vzz_1e21_V_per_m2": 8.42, "asymmetry": 0.31, "isotope": "17O", "quadrupole_coupling_size_MHz": 5.21, "highest_NQR_line_MHz": 1.53}, "O4": {"Vzz_1e21_V_per_m2": 7.96, "asymmetry": 0.49, "isotope": "17O", "quadrupole_coupling_size_MHz": 4.93, "highest_NQR_line_MHz": 1.42}, "O5": {"Vzz_1e21_V_per_m2": 8.74, "asymmetry": 0.57, "isotope": "17O", "quadrupole_coupling_size_MHz": 5.41, "highest_NQR_line_MHz": 1.54}, "O6": {"Vzz_1e21_V_per_m2": 9.03, "asymmetry": 0.57, "isotope": "17O", "quadrupole_coupling_size_MHz": 5.59, "highest_NQR_line_MHz": 1.59}, "O7": {"Vzz_1e21_V_per_m2": 9.38, "asymmetry": 0.15, "isotope": "17O", "quadrupole_coupling_size_MHz": 5.81, "highest_NQR_line_MHz": 1.73}, "O8": {"Vzz_1e21_V_per_m2": 9.66, "asymmetry": 0.29, "isotope": "17O", "quadrupole_coupling_size_MHz": 5.98, "highest_NQR_line_MHz": 1.77}, "O9": {"Vzz_1e21_V_per_m2": 9.46, "asymmetry": 0.25, "isotope": "17O", "quadrupole_coupling_size_MHz": 5.86, "highest_NQR_line_MHz": 1.74}, "O10": {"Vzz_1e21_V_per_m2": 8.35, "asymmetry": 0.69, "isotope": "17O", "quadrupole_coupling_size_MHz": 5.17, "highest_NQR_line_MHz": 1.44}, "O11": {"Vzz_1e21_V_per_m2": 8.04, "asymmetry": 0.58, "isotope": "17O", "quadrupole_coupling_size_MHz": 4.97, "highest_NQR_line_MHz": 1.41}, "O12": {"Vzz_1e21_V_per_m2": 9.3, "asymmetry": 0.28, "isotope": "17O", "quadrupole_coupling_size_MHz": 5.76, "highest_NQR_line_MHz": 1.7}, "O13": {"Vzz_1e21_V_per_m2": 8.68, "asymmetry": 0.38, "isotope": "17O", "quadrupole_coupling_size_MHz": 5.37, "highest_NQR_line_MHz": 1.57}, "O14": {"Vzz_1e21_V_per_m2": 8.18, "asymmetry": 0.28, "isotope": "17O", "quadrupole_coupling_size_MHz": 5.06, "highest_NQR_line_MHz": 1.5}, "O15": {"Vzz_1e21_V_per_m2": 9.22, "asymmetry": 0.27, "isotope": "17O", "quadrupole_coupling_size_MHz": 5.71, "highest_NQR_line_MHz": 1.69}, "O16": {"Vzz_1e21_V_per_m2": 9.4, "asymmetry": 0.26, "isotope": "17O", "quadrupole_coupling_size_MHz": 5.82, "highest_NQR_line_MHz": 1.72}}}, "ground_state": {"method": "r²SCAN+U", "program": "dft", "energy_above_hull_meV_per_atom": 75, "magnetic_order": "antiferromagnetic"}, "notes_on_the_results": {"notes": ["Where the asymmetry is near 1, Vzz's sign and axis say little.", "The remaining notes are on the crystal's structure and ground state.", "The crystal's relaxation moved far from the starting structure.", "The electrons with a U may settle in several states, and this is the lowest that a search found in this cell."]}, "run_times": {"this_property": ["r²SCAN+U single point with electric field gradients (50 atoms, 60 k-points, spin-polarised): 13 min on 16 vCPUs (Intel Xeon)."]}}